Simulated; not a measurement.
{"material": "amorphous SiO₂/largely crystalline HfO₂ with an oxide layer of 75% La and 25% Sm", "family": "dipole layers between amorphous silica and largely crystalline hafnia", "design": {"dopant": "La", "codopant": "Sm", "share": 25}, "added_cations_1e14_per_cm2": {"La": 5.44, "Sm": 1.81}, "method": "Learned potentials made this structure. NEP89 quenched the two films, and PET-MAD relaxed them, and then, with every mass set to 25 u, melted the middle of the stack at 5000 K, held it at 3200 K for 4.5 ps, cooled it to 1400 K in 9 ps and then to 100 K, and relaxed it. r²SCAN in our DFT code at 500 eV (PAW, Γ point, dipole correction) then relaxed it for up to 12 steps, towards 0.12 eV/Å. Atoms tagged 0 stayed where the potentials put them, and those tagged 2 moved as one body. The undoped stacks' and crystalline oxides' values were calculated beforehand in our DFT code, with the same PAW files. A threshold shift is the vacuum step of a blank, which is the same stack with a layer of HfO₂, less this stack's. The learned potential is poor for open 4f shells, so it melted Y in place of Sm, and only the DFT relaxation tells the two apart. There Sm is trivalent, with its 4f electrons held in the core, so their levels are left out of the gap.", "check_against_measurements": "This method missed its check: for six elements, differences between mean shifts were 0.32 V off, where 0.25 was allowed and predicting no change gives 0.44. That supports a large change's direction, and not its size. The other quantities are unchecked. No measured shift was compared for Sm.", "limits": "There is no silicon channel, gate metal or fixed charge, and the layer was put at the interface by hand. The potentials have no explicit long-range electrostatics. PET-MAD's energies favour large dipoles more than r²SCAN's do, so it probably exaggerates differences between layers. The slab's free faces can set its gap. The melt's height is fixed by an assumed volume for each oxide, which the added thickness mostly repeats.", "note": "This is one small glass. Its step scatters from glass to glass by 0.6 to 1.2 V, depending on the layer, so only the mean of many is a prediction. A state's shares are as our DFT code divides it among the atoms, and another division would give other shares.", "caution": "Some of these results are doubtful; see the notes after them.", "zero_of_the_shifts": "The blank only adds HfO₂ to HfO₂, which should shift nothing, yet its vacuum step lies 0.26 ± 0.05 V from that of the stack with no layer, for an unknown cause. So the zero of these shifts is unsure by about that much, and those from the blank were mostly more negative than the measured ones.", "threshold_shift_of_all_cells_V": {"mean": -0.629, "standard_error": 0.072, "cells": 127, "mean_from_the_stack_with_no_layer": -0.373}, "r2SCAN": {"vacuum_step_hafnia_less_silica_eV": -0.28, "slab_gap_eV": 4.161, "highest_filled_state_shares": {"O": 0.95, "Si": 0.0, "Hf": 0.05, "La": 0.0, "Sm": 0.0}, "lowest_empty_state_shares": {"O": 0.46, "Si": 0.02, "Hf": 0.45, "La": 0.05, "Sm": 0.02}, "threshold_shift_V": -1.415, "largest_force_left_eV_per_angstrom": 0.054, "dopants": {"La": {"effective_coordination_number": 6.07, "oxygen_bond_angstrom": 2.459, "share_of_its_oxygens_on_Si": 0.5, "share_of_its_oxygens_on_Hf": 0.46}, "Sm": {"effective_coordination_number": 5.43, "oxygen_bond_angstrom": 2.328, "share_of_its_oxygens_on_Si": 0.58, "share_of_its_oxygens_on_Hf": 0.42}}, "Si_O_Si_bridges": 41, "oxygens_on_one_Si": 14, "O_O_bonds": 0}, "structure_from_the_learned_potentials": {"cell_angstrom": [10.5, 10.5, 29.0], "elements": "O O O O O Si Si O O O O O O O Si O O Si O O O Si Si Si Si O O Si O O O Si O Si O O O O O O O Si O O O Si O Si O O Si Si O O Si O Si O O Si Si O O O Si O Si O O Si O Si O O O O Hf Hf O Hf Hf O O O O O O O O Hf O O Hf Hf O Hf O Hf Hf O O O Hf O Hf Hf O Hf O Hf O O O O Hf O Hf Hf O Hf O Hf O Hf O O O O O O O O O O O O O O O Hf Hf Hf O O O La O Sm Sm La O O O O La La O O O O O La O La", "tags": "00010000110000011110000101110100111110010010011010111110110100111001111021121221221111122221212221111121122211212212122211121112221211222121211211111111111111111111", "positions_angstrom": [[8.595, 2.858, 5.054], [7.49, 2.323, 7.365], [4.572, 2.184, 7.649], [5.321, 6.815, 12.068], [8.938, 7.068, 8.306], [7.246, 3.088, 5.956], [4.482, 1.883, 6.06], [7.182, 4.684, 6.238], [7.811, 3.456, 11.557], [4.865, 0.077, 9.212], [0.291, 10.341, 7.719], [3.583, 8.041, 5.603], [9.866, 8.601, 6.013], [5.073, 6.066, 6.167], [10.054, 2.414, 5.657], [10.073, 4.716, 11.523], [1.575, 6.038, 12.691], [4.871, 1.676, 9.15], [3.7, 2.259, 10.09], [5.875, 2.416, 5.376], [7.478, 7.368, 6.204], [3.532, 6.531, 6.207], [8.811, 2.454, 8.287], [5.582, 8.12, 11.116], [6.568, 6.095, 6.741], [8.929, 3.767, 9.198], [2.489, 9.878, 10.295], [3.698, 3.737, 10.776], [2.935, 6.519, 7.727], [3.562, 4.82, 9.59], [10.207, 0.818, 5.319], [3.209, 9.513, 6.19], [5.176, 3.985, 11.442], [10.018, 8.777, 11.578], [0.683, 9.743, 12.228], [2.72, 0.717, 12.69], [9.003, 1.161, 9.222], [2.65, 5.409, 5.393], [6.499, 6.269, 8.362], [6.265, 2.181, 9.868], [4.184, 0.282, 5.815], [2.167, 3.931, 5.934], [1.211, 5.659, 9.754], [8.343, 9.506, 7.832], [10.048, 2.59, 7.267], [7.637, 6.867, 9.338], [6.896, 5.906, 13.99], [9.527, 10.202, 8.729], [8.026, 5.826, 10.485], [0.786, 3.398, 5.231], [5.397, 6.387, 13.664], [2.31, 9.861, 11.911], [9.688, 9.47, 10.141], [4.396, 8.154, 9.977], [0.732, 5.91, 11.307], [2.064, 4.099, 7.568], [3.705, 9.448, 9.302], [3.068, 8.689, 12.701], [1.741, 9.798, 5.595], [8.746, 4.426, 10.625], [8.673, 8.107, 7.037], [3.147, 9.31, 7.793], [0.009, 7.326, 11.176], [5.74, 9.474, 11.979], [8.813, 5.029, 16.652], [3.262, 2.797, 5.529], [2.335, 5.307, 8.639], [6.971, 8.055, 10.201], [6.145, 1.754, 12.563], [6.274, 2.813, 11.39], [9.432, 5.764, 15.332], [0.245, 10.005, 6.129], [3.976, 2.704, 23.879], [10.231, 2.956, 20.24], [5.43, 2.816, 16.399], [1.534, 2.703, 23.939], [6.42, 9.789, 18.567], [2.683, 4.453, 23.514], [9.184, 7.952, 21.925], [1.428, 6.03, 17.562], [0.095, 6.202, 22.415], [9.224, 9.708, 23.875], [4.967, 0.845, 18.295], [5.123, 2.788, 20.134], [8.415, 3.506, 16.196], [0.006, 6.17, 20.31], [2.193, 7.648, 16.712], [9.224, 2.707, 23.878], [6.782, 2.705, 23.932], [2.682, 0.952, 23.513], [6.463, 0.955, 22.114], [5.03, 6.104, 20.31], [7.929, 4.454, 23.506], [3.566, 4.322, 19.668], [1.534, 9.701, 23.938], [0.097, 2.704, 22.409], [9.186, 0.961, 21.921], [3.916, 4.077, 16.164], [3.659, 0.845, 19.82], [2.757, 9.611, 19.278], [0.026, 0.55, 17.221], [6.916, 10.146, 14.391], [2.683, 7.951, 23.515], [9.986, 5.005, 17.836], [2.111, 4.284, 13.753], [5.345, 6.205, 22.405], [6.459, 4.455, 22.115], [7.93, 7.954, 23.507], [4.998, 4.608, 18.143], [6.105, 2.67, 18.297], [3.936, 0.955, 21.927], [0.44, 3.347, 13.922], [6.783, 6.205, 23.931], [3.976, 9.707, 23.885], [9.496, 7.955, 19.79], [3.934, 7.959, 21.928], [3.824, 7.977, 19.783], [7.932, 0.955, 23.505], [1.211, 0.954, 22.123], [0.098, 9.702, 22.408], [7.207, 9.312, 16.835], [9.242, 4.638, 19.83], [2.62, 2.536, 19.732], [5.345, 2.704, 22.406], [7.524, 1.214, 18.266], [4.252, 5.299, 14.238], [7.473, 4.06, 19.002], [1.209, 4.455, 22.128], [1.536, 6.202, 23.946], [3.979, 6.205, 23.882], [5.134, 9.691, 20.324], [6.784, 9.705, 23.933], [8.068, 9.37, 19.541], [2.59, 4.3, 17.725], [9.18, 4.46, 21.922], [3.932, 4.458, 21.925], [9.224, 6.204, 23.886], [8.004, 6.465, 19.806], [1.211, 7.949, 22.126], [0.8, 9.252, 16.749], [5.345, 9.705, 22.409], [6.403, 6.056, 18.747], [0.097, 9.556, 20.332], [6.461, 7.956, 22.116], [2.047, 5.436, 15.521], [9.672, 0.918, 19.432], [8.803, 8.761, 12.6], [7.69, 0.148, 12.512], [2.67, 7.466, 14.551], [0.944, 1.051, 14.227], [2.575, 3.743, 11.89], [2.95, 2.845, 14.966], [9.885, 9.185, 15.409], [2.182, 9.756, 15.247], [4.635, 10.258, 13.972], [7.943, 7.82, 15.127], [7.539, 6.02, 17.017], [5.4, 7.882, 18.444], [9.049, 1.413, 13.817], [10.486, 7.781, 17.995], [2.637, 6.342, 19.237], [8.3, 0.752, 15.989], [4.94, 7.749, 14.514], [8.729, 3.938, 13.898]]}, "structure_after_r2SCAN": {"cell_angstrom": [10.5, 10.5, 29.0], "elements": "O O O O O Si Si O O O O O O O Si O O Si O O O Si Si Si Si O O Si O O O Si O Si O O O O O O O Si O O O Si O Si O O Si Si O O Si O Si O O Si Si O O O Si O Si O O Si O Si O O O O Hf Hf O Hf Hf O O O O O O O O Hf O O Hf Hf O Hf O Hf Hf O O O Hf O Hf Hf O Hf O Hf O O O O Hf O Hf Hf O Hf O Hf O Hf O O O O O O O O O O O O O O O Hf Hf Hf O O O La O Sm Sm La O O O O La La O O O O O La O La", "tags": "00010000110000011110000101110100111110010010011010111110110100111001111021121221221111122221212221111121122211212212122211121112221211222121211211111111111111111111", "positions_angstrom": [[8.595, 2.858, 5.054], [7.49, 2.323, 7.365], [4.572, 2.184, 7.649], [5.449, 6.852, 11.98], [8.938, 7.068, 8.306], [7.246, 3.088, 5.956], [4.482, 1.883, 6.06], [7.182, 4.684, 6.238], [7.816, 3.43, 11.516], [4.892, 0.094, 9.183], [0.291, 10.341, 7.719], [3.583, 8.041, 5.603], [9.866, 8.601, 6.013], [5.073, 6.066, 6.167], [10.054, 2.414, 5.657], [10.075, 4.708, 11.496], [1.597, 6.114, 12.606], [4.87, 1.69, 9.15], [3.703, 2.28, 10.089], [5.875, 2.416, 5.376], [7.478, 7.368, 6.204], [3.532, 6.531, 6.207], [8.811, 2.454, 8.287], [5.663, 8.173, 11.049], [6.568, 6.095, 6.741], [8.932, 3.78, 9.174], [2.527, 9.876, 10.252], [3.693, 3.762, 10.772], [2.935, 6.519, 7.727], [3.572, 4.839, 9.579], [10.207, 0.818, 5.319], [3.209, 9.513, 6.19], [5.174, 4.01, 11.438], [10.113, 8.737, 11.555], [0.822, 9.612, 12.228], [2.791, 0.768, 12.589], [8.98, 1.158, 9.218], [2.65, 5.409, 5.393], [6.499, 6.269, 8.362], [6.263, 2.201, 9.858], [4.184, 0.282, 5.815], [2.167, 3.931, 5.934], [1.183, 5.613, 9.709], [8.343, 9.506, 7.832], [10.048, 2.59, 7.267], [7.648, 6.858, 9.328], [7.081, 5.858, 13.823], [9.527, 10.202, 8.729], [7.994, 5.81, 10.478], [0.786, 3.398, 5.231], [5.602, 6.418, 13.564], [2.418, 9.87, 11.874], [9.725, 9.552, 10.183], [4.472, 8.162, 9.916], [0.733, 5.903, 11.259], [2.064, 4.099, 7.568], [3.749, 9.451, 9.278], [3.31, 8.764, 12.603], [1.741, 9.798, 5.595], [8.741, 4.427, 10.607], [8.673, 8.107, 7.037], [3.147, 9.31, 7.793], [-0.019, 7.295, 11.022], [5.864, 9.556, 11.844], [9.054, 5.133, 16.511], [3.262, 2.797, 5.529], [2.335, 5.307, 8.639], [7.054, 8.105, 10.137], [6.15, 1.768, 12.542], [6.26, 2.837, 11.377], [9.615, 5.815, 15.141], [0.245, 10.005, 6.129], [4.288, 2.781, 23.711], [10.517, 3.032, 20.072], [5.615, 2.87, 16.217], [1.846, 2.78, 23.771], [6.666, 9.858, 18.374], [2.995, 4.53, 23.346], [9.495, 8.029, 21.757], [1.676, 6.136, 17.538], [0.407, 6.279, 22.247], [9.536, 9.784, 23.707], [5.242, 0.932, 18.12], [5.45, 2.858, 19.958], [8.567, 3.613, 16.128], [0.308, 6.237, 20.114], [2.504, 7.756, 16.74], [9.535, 2.784, 23.71], [7.094, 2.782, 23.764], [2.994, 1.029, 23.345], [6.775, 1.032, 21.946], [5.335, 6.177, 20.156], [8.241, 4.531, 23.338], [3.879, 4.401, 19.536], [1.846, 9.778, 23.77], [0.409, 2.781, 22.241], [9.498, 1.038, 21.753], [4.126, 4.146, 16.046], [3.967, 0.93, 19.667], [3.056, 9.697, 19.147], [0.325, 0.645, 17.084], [7.14, 10.238, 14.196], [2.994, 8.028, 23.347], [10.237, 5.087, 17.671], [2.155, 4.414, 13.75], [5.657, 6.282, 22.237], [6.771, 4.532, 21.947], [8.242, 8.03, 23.339], [5.284, 4.686, 17.964], [6.389, 2.754, 18.094], [4.247, 1.032, 21.759], [0.543, 3.437, 13.947], [7.095, 6.282, 23.762], [4.288, 9.784, 23.716], [9.75, 8.03, 19.639], [4.246, 8.036, 21.76], [4.116, 8.053, 19.628], [8.244, 1.032, 23.336], [1.523, 1.03, 21.955], [0.41, 9.779, 22.24], [7.387, 9.37, 16.625], [9.519, 4.712, 19.674], [2.944, 2.62, 19.607], [5.657, 2.781, 22.238], [7.784, 1.268, 18.064], [4.416, 5.407, 14.185], [7.748, 4.137, 18.85], [1.521, 4.532, 21.96], [1.848, 6.279, 23.778], [4.29, 6.282, 23.714], [5.44, 9.77, 20.154], [7.096, 9.782, 23.765], [8.337, 9.423, 19.31], [2.851, 4.393, 17.628], [9.492, 4.537, 21.754], [4.244, 4.535, 21.757], [9.536, 6.281, 23.718], [8.281, 6.524, 19.69], [1.523, 8.026, 21.958], [1.05, 9.333, 16.669], [5.656, 9.782, 22.241], [6.69, 6.122, 18.608], [0.359, 9.634, 20.154], [6.773, 8.033, 21.948], [2.178, 5.548, 15.48], [9.885, 1.002, 19.29], [8.899, 8.725, 12.577], [7.922, 0.263, 12.243], [2.943, 7.564, 14.523], [1.171, 1.168, 14.215], [2.563, 3.801, 11.87], [3.084, 2.944, 14.856], [10.12, 9.269, 15.328], [2.421, 9.846, 15.182], [4.879, 10.398, 13.823], [8.127, 7.873, 14.926], [7.813, 6.158, 16.883], [5.673, 7.942, 18.285], [9.247, 1.486, 13.652], [10.719, 7.827, 17.843], [2.935, 6.404, 19.177], [8.567, 0.739, 15.823], [5.284, 7.805, 14.417], [8.801, 3.955, 13.833]]}, "notes_on_the_results": {"known_limit": "Where our DFT code holds a lanthanide's 4f shell in the core, it uses pslibrary's PAW files with an added f projector. That projector was set by agreement with VASP, so a repeat in VASP isn't wholly independent. "}, "run_times": ["melt and quench of 2 cells with the learned potential PET-MAD, 64 runs (164 atoms): 2,258 to 6,462 s each on 4 vCPUs (AMD EPYC, Intel Xeon).", "r²SCAN relaxation in our DFT code, 128 runs (164 atoms): 135 to 974 s each on 16 vCPUs (AMD EPYC, Intel Xeon).", "HSE06 single point in our DFT code, 4 runs (164 atoms): 419 to 680 s each on 16 vCPUs (AMD EPYC, Intel Xeon)."]}